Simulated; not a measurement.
{"formula": "Cs2CdNp2Se6", "space_group": "C2/m", "property": "magnetic ground state among collinear orders", "method": {"name": "r²SCAN+rVV10", "program": "dft", "known_error": "On compounds of Ce, Yb and the actinides in our tests, it told rightly whether a magnet has a net moment or is an antiferromagnet in 29 of 41, and gave moments to 30 of 43 that have no magnetic order."}, "notes": ["The moments are spins alone, and a site's is that within a sphere whose radius is about 0.4 of its atom's shortest bond.", "The values with spin–orbit coupling rest on a further run, with no atom moved and the spins started along c. All the others leave it out. A small change in an actinide's spin doesn't show that the coupling matters little.", "A partly filled 5f shell has several states in r²SCAN, and a calculation can end in one that is up to 0.1 eV per atom above the lowest, with another gap and another ranking of the magnetic orders.", "The moments on neptunium are the spins alone, without the orbital moment, which opposes the spin and is usually as large or larger. The real moments on neptunium, and their order, may be quite different, or they may vanish.", "r²SCAN puts the filled 5f levels of neptunium too high and the empty ones too low, so the real gap may be much wider than r²SCAN's."], "caution": "Some of these results are doubtful; see the notes after them.", "values": {"magnetic_order": "antiferromagnetic", "kind_of_order_is_decided_in_this_method": true, "net_moment_μB_per_formula_unit": 0.0, "site_moments_μB": {"Np": [3.02, -3.02]}, "with_spin_orbit": {"sizes_of_spin_moments_μB": {"Np": 2.83}}, "without_it_on_the_same_k_points": {"sizes_of_spin_moments_μB": {"Np": 3.02}}}, "structure": {"cell": {"a": 7.215, "b": 12.352, "c": 8.766, "beta": 104.9}, "sites": [["Cs", "4g", 0, 0.1629, 0], ["Cd", "2c", 0, 0, 0.5], ["Np", "4h", 0, 0.3328, 0.5], ["Se", "4i", 0.2768, 0, 0.3184], ["Se", "8j", 0.2308, 0.1705, 0.6843]], "relaxed_in": "r²SCAN+rVV10", "starting_structure": "a calculated one from the Alexandria database"}, "ground_state": {"method": "r²SCAN+rVV10", "program": "dft", "energy_above_hull_meV_per_atom": 61}, "notes_on_the_results": {"notes": ["By their coarse meshes of k-points, the list's energies can be several meV off.", "Spins are opposed in all of the Np–Np pairs at 4.13 Å and in all at 4.15 Å. The spins form alternating (010) layers, 2.0 to 4.1 Å apart.", "This is the lowest state found from 13 collinear starts. The list's distances and energies, per Np, are from rougher runs with fewer k-points, on the structure relaxed from parallel spins. With the two compared states relaxed and with the full k-points, this state lies 5.0 meV per Np below parallel spins. The list leaves out further states, from +35 up. In the list, the states at 0 and +0.1 are metals.", "This order ends lower than in the list, after a relaxation that strains the crystal by up to 1.4% and shifts atoms by up to 0.06 Å."]}}